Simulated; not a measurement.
{"formula": "Ti4MnCo5", "space_group": "P4/mmm", "property": "optical response and colour of a metal", "method": {"name": "r²SCAN", "program": "dft", "known_error": "In our tests on 21 metals, its reflectance near 633 nm missed the measured one by 4 percentage points in the median, but by 19 to 28 in copper, TiN and AuAl₂, and in an earlier test by 38 in VN."}, "notes": ["The spectrum is that of independent particles, without local fields or spin–orbit coupling. The free electrons' damping isn't calculated, but taken as 0.1 eV. The transitions between bands are smeared by 0.1 eV, and their lifetimes, which would smooth peaks and dips, are left out.", "A reflectance is a flat surface's at normal incidence, and the colour is that of its mirror reflection in daylight. They and ε are means over polarisations. The film is free-standing and has that mean ε, and the sunlight is AM1.5G. The sphere is far smaller than the wavelength, and a value for a range is a mean over photon energy.", "These are the figures of the magnetic order that is given, and can change much with that order. The plasma energy and colour can be far off if the moments are false.", "The lowest plasmon is taken as the first energy at which ε₁ rises through zero with an ε₂ under 2, or under 5 if that zero is sharp. The strongest peak of energy loss can lie far higher. Over 8 eV ε₁ often grazes zero, so the plasmon can be many eV wide, and another zero could have counted. Its energy hasn't been tested against measurement.", "The remaining notes are on the crystal's structure and ground state.", "r²SCAN puts the magnetic metals Cr, Fe and Co too low in energy beside many of their compounds, so one that has been made can seem unstable, most of all where that element is among its competing phases.", "r²SCAN can give a metal moments that are too large, or that the real one lacks, and can choose the wrong order."], "structure": {"cell": {"a": 2.978, "c": 14.717}, "sites": [["Ti", "2g", 0, 0, 0.1934], ["Ti", "2g", 0, 0, 0.3978], ["Mn", "1a", 0, 0, 0], ["Co", "1d", 0.5, 0.5, 0.5], ["Co", "2h", 0.5, 0.5, 0.099], ["Co", "2h", 0.5, 0.5, 0.2973]], "relaxed_in": "r²SCAN", "starting_structure": "a calculated one from the Alexandria database"}, "values": {"unscreened_plasma_energy_of_free_electrons_eV": 3.37, "least_unscreened_plasma_energy_over_polarisations_eV": 3.0, "polarisation_of_plasmon_and_onset": "across c", "lowest_plasmon_eV": 15.75, "interband_onset_eV": null, "reflectance_percent": {"450 nm": 55, "550 nm": 51, "633 nm": 50, "650 nm": 49}, "permittivity_at_633_nm": {"ε1": 15, "ε2": 21}, "interband_ε2": {"0.5 eV": 43, "0.75 eV": 23, "1 eV": 17, "1.25 eV": 17, "1.5 eV": 18, "2 eV": 21, "3 eV": 28, "5 eV": 8.9}, "colour_CIELAB": {"L*": 77, "a*": 0, "b*": -4, "C*": 4}, "sunlight_absorbed_by_an_opaque_piece_percent": 48, "daylight_through_a_10_nm_film_percent": 18, "width_of_hyperbolic_range_eV": 0.0, "absorption_of_a_small_sphere_in_water_um2_per_um3": {"400 to 700 nm": 7.8, "700 to 1350 nm": 4.6}, "mean_interband_ε2_from_800_to_2500_nm": 21}, "ground_state": {"method": "r²SCAN", "program": "dft", "energy_above_hull_meV_per_atom": 19, "magnetic_order": "ferromagnetic"}, "notes_on_the_results": {"notes": ["The free electrons' plasma energy is 3.37 eV (3.5 across c and 3.0 along c). The plasmon is given for light polarised across c, where the crystal conducts best. That polarisation's ε₁ first rises through zero at 0.85 eV, but with an ε₂ of 20 that is too damped to count as a plasmon. The lowest zero that is sharp, or has little loss, is the plasmon at 15.75 eV.", "Up to 8 eV, the mean ε₂ of the transitions between bands has a local peak of 28 at 2.9 eV. For light polarised across c, the ε₂ of the transitions between bands is already over 1 at 0.3 eV, the lowest energy that is looked at, so no onset is given. A clear window, in which it stays under 1 just above the plasmon, is looked for only where the plasmon lies under 5 eV.", "The absorption of a small sphere of it in water has no strong, clear peak between 0.5 and 5 eV, but rises to 54 μm² per μm³ by 5 eV. The sphere's plasmon needs ε₁ near −3.5 and a small ε₂.", "From 0.86 eV to 0.99 eV, ε₁ is negative for one polarisation and positive for another. But to count as hyperbolic it has to be larger in size than ε₂ in both, and no such range is 0.05 eV wide. Within that stretch it comes nearest at 0.92 eV, where ε is 4.5 + 18i across c and −4.1 + 19i along c."]}, "run_times": {"this_property": ["r²SCAN single point with independent-particle optics (10 atoms, 676 k-points, 338-point k-mesh for the optics, 173 bands, k·p interpolation between the k-points, spin-polarised): 5.6 min on 4 vCPUs (AMD EPYC)."]}}